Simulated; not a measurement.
{"material": "GaAs₀.₅P₀.₄₃₇₅Sb₀.₀₆₂₅/Ge on GaAs(110)", "family": "junctions between semiconductors of different families", "design": {"substrate": "GaAs", "face": "110", "first": "GaAs0.5P0.4375Sb0.0625", "second": "Ge"}, "junction": "GaAs₀.₅P₀.₄₃₇₅Sb₀.₀₆₂₅/Ge on GaAs(110)", "substrate": "GaAs", "face": "110", "method": "VASP. Each layer is strained to the substrate's lattice and relaxed in r²SCAN+rVV10. Its band edges are HSE06's, plus the shift that spin–orbit coupling gives the valence edge in r²SCAN. A superlattice of the two, relaxed in r²SCAN, lines them up. An alloy's conduction edge is the centre of its lowest unfolded valley. Its valence edge comes from the centre of its cell's three top levels, split again by the standard three-band formula, with its parents' calculated splitting under this strain and the cell's own strength of spin–orbit coupling.", "check_against_measurements": {"summary": "Against 14 measured junctions between families, the barrier for holes missed by 0.38 eV on average and by up to 0.75. Ten have germanium or its tin alloy as one side, six of them from one laboratory, and all ten steps came out too large in size. Only two join a III–V to a II–VI, and both came out about 0.2 eV too small. The other two, with silicon and copper chloride, came out 0.6 eV too small, and silicon-rich layers were left out of these rules after that was seen. Ten were measured on (001), where the offset depends on the interface's make-up, and all were calculated on (110). Barriers for electrons missed by 0.34 on average, their changes were no better than predicting none, and the gaps weren't scored.", "properties": {"barrier for holes": {"bar": "missed, with values 0.38 eV off on average against a bar of 0.34, though its error in a change is 0.17 where predicting no change has 0.49", "least_change_taken_as_resolved": "0.65 eV"}}, "failed": {"barrier for electrons": "an error in a change of 0.34 eV, against a bar of 0.17 and 0.33 for predicting no change"}}, "limits": "The atoms are at rest and the interfaces abrupt. Each layer is taken as coherent and uniform, whether or not it could be grown so. This method's gaps are mostly too small, by up to about 0.3 eV in cubic III–V compounds, 0.5 in cubic II–VI ones and 0.9 in ZnO, so it can close a narrow gap that is really open. Real interfaces between families mix and dope each other, which is left out. Against the centre of the top levels in cells of 256 atoms, in r²SCAN without spin–orbit coupling, an alloy's valence edge was mostly within 0.04 eV, but up to 0.12 too low in alloys of very unlike anions, whose highest, partly localised level lay up to 0.18 above it. The small cell also mixes the valleys, so the conduction edge can lie 0.3 eV above the cell's lowest level, and is then uncertain by about 0.1.", "definition": "A barrier is the step in energy that a carrier meets in passing from the first layer into the second, as the mean of the superlattice's two interfaces. For electrons it is the second layer's conduction edge less the first's, and for holes the first layer's valence edge less the second's.", "barriers_eV": {"HSE06": {"electrons": -0.135, "holes": -0.598}, "HSE06 with spin–orbit coupling": {"electrons": -0.135, "holes": -0.629}}, "alignment_as_calculated": "of type I, with both carriers in the second layer, though its smaller barrier is near enough to zero for the method's error to change the type", "first_layer": {"material": "GaAs0.5P0.4375Sb0.0625", "cell": "one special quasirandom structure of 32 atoms", "unstrained_a_by_Vegards_law_A": 5.585, "mean_strain_in_plane_percent": 1.18, "strain_along_growth_axis_percent": -0.59, "mean_tensile_stress_in_plane_GPa": 2.0, "mean_bond_lengths_A": {"Ga–As": 2.456, "Ga–P": 2.389, "Ga–Sb": 2.569}, "band_gap_eV": {"HSE06": 1.54, "HSE06 with spin–orbit coupling": 1.475}, "HSE06_valleys_above_conduction_edge_eV": {"Γ": [0.0], "L": [0.1, 0.11, 0.29, 0.28], "Δ": [0.34, 0.34, 0.35], "X": [0.39, 0.39, 0.37]}, "splitting_of_top_two_valence_bands_from_its_parents_under_this_strain_eV": 0.095, "small_cells_own_highest_level_above_the_valence_edge_eV": -0.003, "structure_before_relaxing": {"cell_A": [[7.992, 0.0, 0.0], [0.0, 11.302, 0.0], [0.0, 0.0, 7.843]], "symbols": ["Ga", "As", "Ga", "As", "Ga", "As", "Ga", "As", "Ga", "P", "Ga", "As", "Ga", "As", "Ga", "P", "Ga", "P", "Ga", "As", "Ga", "As", "Ga", "P", "Ga", "P", "Ga", "Sb", "Ga", "P", "Ga", "P"], "positions_A": [[0.0, 0.0, 0.98], [0.0, 1.413, 2.941], [1.998, 2.826, 2.941], [1.998, 4.238, 0.98], [0.0, 0.0, 4.902], [0.0, 1.413, 6.863], [1.998, 2.826, 6.863], [1.998, 4.238, 4.902], [0.0, 5.651, 0.98], [0.0, 7.064, 2.941], [1.998, 8.476, 2.941], [1.998, 9.889, 0.98], [0.0, 5.651, 4.902], [0.0, 7.064, 6.863], [1.998, 8.476, 6.863], [1.998, 9.889, 4.902], [3.996, 0.0, 0.98], [3.996, 1.413, 2.941], [5.994, 2.826, 2.941], [5.994, 4.238, 0.98], [3.996, 0.0, 4.902], [3.996, 1.413, 6.863], [5.994, 2.826, 6.863], [5.994, 4.238, 4.902], [3.996, 5.651, 0.98], [3.996, 7.064, 2.941], [5.994, 8.476, 2.941], [5.994, 9.889, 0.98], [3.996, 5.651, 4.902], [3.996, 7.064, 6.863], [5.994, 8.476, 6.863], [5.994, 9.889, 4.902]]}, "structure_after_relaxing": {"cell_A": [[7.992, 0.0, 0.0], [0.0, 11.302, 0.0], [0.0, 0.0, 7.852]], "symbols": ["Ga", "As", "Ga", "As", "Ga", "As", "Ga", "As", "Ga", "P", "Ga", "As", "Ga", "As", "Ga", "P", "Ga", "P", "Ga", "As", "Ga", "As", "Ga", "P", "Ga", "P", "Ga", "Sb", "Ga", "P", "Ga", "P"], "positions_A": [[0.086, 0.062, 0.981], [0.008, 1.432, 2.986], [2.05, 2.805, 2.975], [2.012, 4.266, 1.0], [0.001, -0.107, 4.903], [0.008, 1.432, 6.826], [1.999, 2.855, 6.845], [2.01, 4.276, 4.893], [-0.003, 5.688, 1.036], [0.006, 7.055, 2.984], [2.0, 8.426, 3.0], [2.019, 9.876, 0.995], [-0.034, 5.615, 4.859], [0.006, 7.058, 6.838], [2.051, 8.471, 6.814], [2.012, 9.868, 4.892], [3.922, 0.11, 1.036], [3.987, 1.431, 2.989], [5.941, 2.825, 2.997], [5.978, 4.267, 0.997], [3.994, -0.061, 4.858], [3.988, 1.431, 6.832], [5.991, 2.871, 6.819], [5.976, 4.267, 4.893], [3.997, 5.734, 0.983], [3.99, 7.057, 2.979], [5.993, 8.358, 3.063], [5.983, 9.878, 0.991], [4.022, 5.662, 4.903], [3.988, 7.055, 6.832], [5.939, 8.405, 6.74], [5.979, 9.858, 4.886]]}}, "second_layer": {"material": "Ge", "cell": "four atoms", "unstrained_a_by_Vegards_law_A": 5.65, "mean_strain_in_plane_percent": 0.02, "strain_along_growth_axis_percent": 0.04, "mean_tensile_stress_in_plane_GPa": -0.0, "mean_bond_lengths_A": {"Ge–Ge": 2.447}, "band_gap_eV": {"HSE06": 0.806, "HSE06 with spin–orbit coupling": 0.711}, "HSE06_valleys_above_conduction_edge_eV": {"L": [0.0, 0.0, -0.0, -0.0], "Γ": [0.08], "Δ": [0.24, 0.24, 0.24], "X": [0.44, 0.44, 0.44]}, "r2SCAN_splitting_of_top_two_valence_bands_eV": 0.002, "structure_before_relaxing": {"cell_A": [[3.996, 0.0, 0.0], [0.0, 5.651, 0.0], [0.0, 0.0, 3.995]], "symbols": ["Ge", "Ge", "Ge", "Ge"], "positions_A": [[0.0, 0.0, 0.999], [0.0, 1.413, 2.996], [1.998, 2.826, 2.996], [1.998, 4.238, 0.999]]}, "structure_after_relaxing": {"cell_A": [[3.996, 0.0, 0.0], [0.0, 5.651, 0.0], [0.0, 0.0, 3.997]], "symbols": ["Ge", "Ge", "Ge", "Ge"], "positions_A": [[0.0, 0.0, 0.999], [-0.0, 1.413, 2.998], [1.998, 2.826, 2.998], [1.998, 4.238, 0.999]]}}, "superlattice_before_relaxing": {"cell_A": [[7.992, 0.0, 0.0], [0.0, 11.302, 0.0], [0.0, 0.0, 31.691]], "symbols": ["Ga", "As", "Ga", "As", "Ga", "As", "Ga", "As", "Ga", "P", "Ga", "As", "Ga", "As", "Ga", "P", "Ga", "P", "Ga", "As", "Ga", "As", "Ga", "P", "Ga", "P", "Ga", "Sb", "Ga", "P", "Ga", "P", "Ga", "As", "Ga", "As", "Ga", "As", "Ga", "As", "Ga", "P", "Ga", "As", "Ga", "As", "Ga", "P", "Ga", "P", "Ga", "As", "Ga", "As", "Ga", "P", "Ga", "P", "Ga", "Sb", "Ga", "P", "Ga", "P", "Ge", "Ge", "Ge", "Ge", "Ge", "Ge", "Ge", "Ge", "Ge", "Ge", "Ge", "Ge", "Ge", "Ge", "Ge", "Ge", "Ge", "Ge", "Ge", "Ge", "Ge", "Ge", "Ge", "Ge", "Ge", "Ge", "Ge", "Ge", "Ge", "Ge", "Ge", "Ge", "Ge", "Ge", "Ge", "Ge", "Ge", "Ge", "Ge", "Ge", "Ge", "Ge", "Ge", "Ge", "Ge", "Ge", "Ge", "Ge", "Ge", "Ge", "Ge", "Ge", "Ge", "Ge", "Ge", "Ge", "Ge", "Ge", "Ge", "Ge", "Ge", "Ge", "Ge", "Ge"], "positions_A": [[0.086, 0.062, 0.981], [0.008, 1.432, 2.986], [2.05, 2.805, 2.975], [2.012, 4.266, 1.0], [0.001, 11.195, 4.903], [0.008, 1.432, 6.826], [1.999, 2.855, 6.845], [2.01, 4.276, 4.893], [7.989, 5.688, 1.036], [0.006, 7.055, 2.984], [2.0, 8.426, 3.0], [2.019, 9.876, 0.995], [7.958, 5.615, 4.859], [0.006, 7.058, 6.838], [2.051, 8.471, 6.814], [2.012, 9.868, 4.892], [3.922, 0.11, 1.036], [3.987, 1.431, 2.989], [5.941, 2.825, 2.997], [5.978, 4.267, 0.997], [3.994, 11.241, 4.858], [3.988, 1.431, 6.832], [5.991, 2.871, 6.819], [5.976, 4.267, 4.893], [3.997, 5.734, 0.983], [3.99, 7.057, 2.979], [5.993, 8.358, 3.063], [5.983, 9.878, 0.991], [4.022, 5.662, 4.903], [3.988, 7.055, 6.832], [5.939, 8.405, 6.74], [5.979, 9.858, 4.886], [0.086, 0.062, 8.832], [0.008, 1.432, 10.838], [2.05, 2.805, 10.827], [2.012, 4.266, 8.851], [0.001, 11.195, 12.755], [0.008, 1.432, 14.678], [1.999, 2.855, 14.697], [2.01, 4.276, 12.745], [7.989, 5.688, 8.887], [0.006, 7.055, 10.835], [2.0, 8.426, 10.852], [2.019, 9.876, 8.847], [7.958, 5.615, 12.711], [0.006, 7.058, 14.689], [2.051, 8.471, 14.665], [2.012, 9.868, 12.743], [3.922, 0.11, 8.888], [3.987, 1.431, 10.841], [5.941, 2.825, 10.848], [5.978, 4.267, 8.848], [3.994, 11.241, 12.71], [3.988, 1.431, 14.684], [5.991, 2.871, 14.671], [5.976, 4.267, 12.744], [3.997, 5.734, 8.835], [3.99, 7.057, 10.831], [5.993, 8.358, 10.914], [5.983, 9.878, 8.842], [4.022, 5.662, 12.755], [3.988, 7.055, 14.684], [5.939, 8.405, 14.591], [5.979, 9.858, 12.738], [0.0, 0.0, 16.702], [0.0, 1.413, 18.701], [1.998, 2.826, 18.701], [1.998, 4.238, 16.702], [0.0, 0.0, 20.699], [0.0, 1.413, 22.698], [1.998, 2.826, 22.698], [1.998, 4.238, 20.699], [0.0, 0.0, 24.696], [0.0, 1.413, 26.694], [1.998, 2.826, 26.694], [1.998, 4.238, 24.696], [0.0, 0.0, 28.693], [0.0, 1.413, 30.691], [1.998, 2.826, 30.691], [1.998, 4.238, 28.693], [0.0, 5.651, 16.702], [0.0, 7.064, 18.701], [1.998, 8.477, 18.701], [1.998, 9.889, 16.702], [0.0, 5.651, 20.699], [0.0, 7.064, 22.698], [1.998, 8.477, 22.698], [1.998, 9.889, 20.699], [0.0, 5.651, 24.696], [0.0, 7.064, 26.694], [1.998, 8.477, 26.694], [1.998, 9.889, 24.696], [0.0, 5.651, 28.693], [0.0, 7.064, 30.691], [1.998, 8.477, 30.691], [1.998, 9.889, 28.693], [3.996, 0.0, 16.702], [3.996, 1.413, 18.701], [5.994, 2.826, 18.701], [5.994, 4.238, 16.702], [3.996, 0.0, 20.699], [3.996, 1.413, 22.698], [5.994, 2.826, 22.698], [5.994, 4.238, 20.699], [3.996, 0.0, 24.696], [3.996, 1.413, 26.694], [5.994, 2.826, 26.694], [5.994, 4.238, 24.696], [3.996, 0.0, 28.693], [3.996, 1.413, 30.691], [5.994, 2.826, 30.691], [5.994, 4.238, 28.693], [3.996, 5.651, 16.702], [3.996, 7.064, 18.701], [5.994, 8.477, 18.701], [5.994, 9.889, 16.702], [3.996, 5.651, 20.699], [3.996, 7.064, 22.698], [5.994, 8.477, 22.698], [5.994, 9.889, 20.699], [3.996, 5.651, 24.696], [3.996, 7.064, 26.694], [5.994, 8.477, 26.694], [5.994, 9.889, 24.696], [3.996, 5.651, 28.693], [3.996, 7.064, 30.691], [5.994, 8.477, 30.691], [5.994, 9.889, 28.693]]}, "superlattice_after_relaxing": {"cell_A": [[7.992, 0.0, 0.0], [0.0, 11.302, 0.0], [0.0, 0.0, 31.691]], "symbols": ["Ga", "As", "Ga", "As", "Ga", "As", "Ga", "As", "Ga", "P", "Ga", "As", "Ga", "As", "Ga", "P", "Ga", "P", "Ga", "As", "Ga", "As", "Ga", "P", "Ga", "P", "Ga", "Sb", "Ga", "P", "Ga", "P", "Ga", "As", "Ga", "As", "Ga", "As", "Ga", "As", "Ga", "P", "Ga", "As", "Ga", "As", "Ga", "P", "Ga", "P", "Ga", "As", "Ga", "As", "Ga", "P", "Ga", "P", "Ga", "Sb", "Ga", "P", "Ga", "P", "Ge", "Ge", "Ge", "Ge", "Ge", "Ge", "Ge", "Ge", "Ge", "Ge", "Ge", "Ge", "Ge", "Ge", "Ge", "Ge", "Ge", "Ge", "Ge", "Ge", "Ge", "Ge", "Ge", "Ge", "Ge", "Ge", "Ge", "Ge", "Ge", "Ge", "Ge", "Ge", "Ge", "Ge", "Ge", "Ge", "Ge", "Ge", "Ge", "Ge", "Ge", "Ge", "Ge", "Ge", "Ge", "Ge", "Ge", "Ge", "Ge", "Ge", "Ge", "Ge", "Ge", "Ge", "Ge", "Ge", "Ge", "Ge", "Ge", "Ge", "Ge", "Ge", "Ge", "Ge"], "positions_A": [[0.098, 0.045, 0.963], [0.004, 1.339, 3.019], [2.047, 2.702, 2.987], [2.006, 4.212, 1.034], [0.001, 11.109, 4.93], [0.008, 1.351, 6.848], [1.999, 2.775, 6.85], [2.011, 4.198, 4.894], [7.991, 5.661, 1.032], [0.003, 6.974, 3.015], [1.999, 8.331, 3.03], [2.009, 9.833, 1.053], [7.955, 5.536, 4.886], [0.006, 6.981, 6.858], [2.051, 8.39, 6.829], [2.013, 9.787, 4.91], [3.907, 0.084, 1.018], [3.99, 1.337, 3.018], [5.943, 2.727, 3.026], [5.986, 4.213, 1.057], [3.994, 11.159, 4.885], [3.989, 1.352, 6.851], [5.992, 2.789, 6.831], [5.976, 4.187, 4.909], [3.997, 5.674, 1.03], [3.993, 6.975, 3.029], [5.993, 8.28, 3.065], [5.989, 9.85, 1.003], [4.027, 5.583, 4.942], [3.989, 6.979, 6.863], [5.939, 8.329, 6.758], [5.978, 9.778, 4.896], [0.089, -0.015, 8.857], [0.011, 1.361, 10.86], [2.051, 2.74, 10.839], [2.012, 4.189, 8.856], [-0.0, 11.095, 12.755], [-0.012, 1.342, 14.672], [1.997, 2.764, 14.749], [2.011, 4.188, 12.778], [7.989, 5.608, 8.901], [0.008, 6.971, 10.85], [2.001, 8.34, 10.85], [2.02, 9.798, 8.855], [7.951, 5.531, 12.726], [-0.011, 7.043, 14.668], [2.053, 8.435, 14.69], [2.014, 9.779, 12.729], [3.921, 0.032, 8.904], [3.984, 1.359, 10.852], [5.94, 2.746, 10.843], [5.979, 4.189, 8.851], [3.995, 11.147, 12.701], [4.006, 1.347, 14.663], [5.993, 2.819, 14.677], [5.975, 4.182, 12.732], [3.998, 5.652, 8.854], [3.988, 6.973, 10.848], [5.993, 8.27, 10.944], [5.985, 9.799, 8.87], [4.031, 5.584, 12.773], [4.006, 7.031, 14.679], [5.938, 8.451, 14.73], [5.977, 9.773, 12.766], [-0.005, 0.01, 16.723], [0.001, 1.505, 18.67], [2.0, 2.925, 18.695], [2.002, 4.272, 16.659], [-0.001, 0.088, 20.673], [0.0, 1.498, 22.675], [1.998, 2.911, 22.692], [1.996, 4.319, 20.697], [-0.001, 0.082, 24.67], [-0.004, 1.488, 26.671], [1.998, 2.893, 26.678], [1.999, 4.321, 24.69], [0.0, 0.1, 28.683], [0.026, 1.482, 30.703], [2.0, 2.916, 30.631], [1.997, 4.333, 28.65], [-0.001, 5.682, 16.709], [0.001, 7.148, 18.679], [1.998, 8.565, 18.687], [2.006, 9.906, 16.646], [0.001, 5.732, 20.678], [0.0, 7.146, 22.677], [1.998, 8.561, 22.688], [1.997, 9.973, 20.688], [0.001, 5.737, 24.681], [-0.004, 7.154, 26.678], [1.998, 8.563, 26.698], [1.999, 9.972, 24.691], [0.008, 5.737, 28.67], [0.017, 7.067, 30.715], [2.002, 8.513, 30.665], [1.997, 9.985, 28.701], [3.999, 0.026, 16.729], [3.993, 1.507, 18.681], [5.99, 2.922, 18.676], [5.989, 4.275, 16.636], [3.996, 0.084, 20.678], [3.995, 1.498, 22.68], [5.993, 2.911, 22.691], [5.994, 4.318, 20.687], [3.997, 0.084, 24.679], [4.0, 1.487, 26.684], [5.994, 2.908, 26.699], [5.993, 4.323, 24.695], [3.996, 0.096, 28.7], [3.971, 1.482, 30.722], [5.993, 2.869, 30.683], [5.996, 4.327, 28.702], [3.995, 5.712, 16.66], [3.994, 7.149, 18.66], [5.993, 8.559, 18.701], [5.984, 9.906, 16.677], [3.994, 5.729, 20.662], [3.995, 7.145, 22.665], [5.993, 8.558, 22.677], [5.994, 9.972, 20.689], [3.995, 5.738, 24.674], [4.0, 7.153, 26.674], [5.994, 8.571, 26.659], [5.993, 9.974, 24.665], [3.989, 5.732, 28.667], [3.98, 7.067, 30.707], [5.992, 8.429, 30.534], [5.995, 9.98, 28.654]]}, "run_times": ["r²SCAN+rVV10 relaxation of a strained layer in VASP, 2 runs (4 to 32 atoms): 121 to 1,595 s each on 16 vCPUs (AMD EPYC, Intel Xeon).", "r²SCAN and HSE06 levels of a strained layer in VASP, 2 runs (4 to 32 atoms): 413 to 2,922 s each on 16 vCPUs (AMD EPYC).", "r²SCAN levels of a strained layer, without and with spin–orbit coupling, in VASP, 2 runs (4 to 32 atoms): 45 to 838 s each on 16 vCPUs (AMD EPYC, Intel Xeon).", "r²SCAN relaxation of the superlattice in VASP, 2 runs (128 atoms): 2,379 to 4,279 s each on 60 vCPUs (AMD EPYC)."]}